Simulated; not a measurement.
{"fragment": "CH3O", "formula": "CH3O", "covered_by": "CH2CHCH2*, 3 in the cell, or 2.7 a nm²", "face": "Mo(321)", "about": "Part of a network of reactions for the thermal atomic layer deposition of Mo on itself. The slab was cut from the crystal at rev-vdW-DF2's lattice (a = 3.149 Å), and is 8.2 Å thick, with its lowest 45% of atoms held. It has narrow (110) terraces, between close-packed steps. In rev-vdW-DF2's tests of this slab with Cl, CO and an adatom, a finer k-mesh than the energies' moved an energy of adsorption by up to 0.02 eV (0.9%), a wider cell (where the site was the same) by 0.010 eV (0.5%), and more held layers by 0.007 eV (0.4%), where the percentages are of those energies' mean size.", "method": "Plane-wave PAW DFT in our DFT code. rev-vdW-DF2 made the structures and vibrations, from starts that learned potentials proposed, and r²SCAN+rVV10, optB88-vdW and RPBE are single points on those structures. optB88-vdW is close kin to rev-vdW-DF2, so their agreement shows little. RPBE has no dispersion, so it binds large fragments too weakly, to the slab and to each other. A star marks what is adsorbed. Energies are electronic, with no zero-point energy unless they say so. PET-MAD ran with D3 dispersion. The slab is Mo66, with its lowest 30 atoms held, in a cell of 1.11 nm² by 25 Å, with a dipole correction. Its k-mesh is 2×2 shifted for structures and 3×3 for energies, which are extrapolated from a Gaussian smearing of 0.2 eV. Each energy had a search for lower electronic states. rev-vdW-DF2's also tested for a magnet, and the other methods have spin only where it found one. In a bond or a structure the slab's atoms are marked (s) and the layer's (l), and z is from the slab's highest atom under the layer alone. Atoms count as bonded within 1.22 times the sum of their covalent radii plus 0.1 Å, and hollows of different stacking aren't told apart. Wavenumbers are with the slab held still, so by the reduced mass the stretch of a bond to one of its atoms is too low, by up to about half where that atom is much the lighter. The layer is held still too, so the stretch of a heavy atom's bond to one of its light atoms can be several times too low. The layer's copies are spectators, and whatever the equation names is added to them. Every structure has that same count, which stay whole on the slab but are arranged anew, and its energy is taken against the layer alone, as its own search arranged it, which needn't be the lowest way. What is added can squeeze the spectators into the rest of a small cell, which can cost more than on a wide face at this coverage. Only a metal atom that is added, bare or in a complex, may bond to spectators, and not if one of its ligands is their like. Any other bond to one counts as another species, and so as another step. Whether such a layer would form, or last at a process's temperature, isn't tested here.", "the_layer_alone_in_rev-vdW-DF2": {"copies_by_their_bonds": {"C to 1 Mo; C to 2 Mo; C to 3 Mo; H to 1 Mo (×2)": 3}}, "known_errors": ["Against 9 binding energies of H, O and small molecules on Ru, Rh and Ir, derived from measurements, the mean absolute error was 0.33 eV (29% of the mean size) in rev-vdW-DF2, 0.49 (43%) in r²SCAN+rVV10, 0.33 (29%) in optB88-vdW and 0.29 (25%) in RPBE. In rev-vdW-DF2, all of them were too strong. RPBE's error is mostly that of NH₃ and two alkanes, which it binds too weakly or not at all. In rev-vdW-DF2, 7 differences between them of over 0.2 eV (0.61 on average) were 25% off, and 100% had the right sign. So rev-vdW-DF2 missed our pass mark (0.2 eV and 25%, with differences under 50% off and 85% right in sign). Trends between faces are barely tested. No measured case had a halogen, a precursor or a large ligand, or was on Mo or a compound.", "That check is of clean faces. Among spectators only two values were checked, water's binding among O on Ru and CO's barrier to burning among O on Rh (with 0.44 of a layer, against the measured 0.5), and the mean absolute error was 0.18 eV (20% of the mean size) in rev-vdW-DF2, 0.33 (37%) in r²SCAN+rVV10, 0.18 (21%) in optB88-vdW and 0.27 (30%) in RPBE. These are too few for a pass.", "A lower arrangement may exist. A fragment that is no step's reactant has seldom had such a start.", "Of 161 random states and tops on covered faces, a search twice as long from another seed found one lower by over 0.1 eV for 29 (18%), by 1.12 eV at most, and only a higher one for 25. It found one for 1 of the 2 that had none.", "In 14 random cases with no spin in the narrower cells, VASP's r²SCAN+rVV10 gave the saddles' heights over their two ends within 0.008 eV of this program's on average (1.0% of their mean size), and 0.04 eV at worst."], "search": "The learned potential PET-MAD relaxed 68 starts, and then 32 changes to the lowest. Some were set aside, as a spectator broke up (3 starts). Another learned potential relaxed the lowest again. DFT relaxed 5 of the proposed structures.", "reaction": "CH4(g) + H2O(g) → CH3O* + 1.5 H2(g)", "its_energy_eV": {"covered": {"rev-vdW-DF2": -0.58, "r²SCAN+rVV10": -0.58, "optB88-vdW": -0.64, "RPBE": 0.49, "range": "1.13 eV, 197% of their mean size (0.06 eV without RPBE)", "signs": "differ, but only by RPBE's"}, "clean": {"rev-vdW-DF2": -0.82, "r²SCAN+rVV10": -0.89, "optB88-vdW": -0.92, "RPBE": -0.17}}, "rise_from_the_clean_face_eV": {"rev-vdW-DF2": 0.24, "r²SCAN+rVV10": 0.31, "optB88-vdW": 0.28, "RPBE": 0.66, "range": "0.42 eV, 113% of their mean size (0.07 eV without RPBE)", "signs": "agree"}, "in_rev-vdW-DF2": {"bonded": "O to 2 Mo", "bonded_on_the_clean_face": "O to 2 Mo", "bonds_to_the_slab_Å": {"O5–Mo(s)": [2.1, 2.11]}, "own_bonds_Å": {"C1–H2": 1.1, "C1–H3": 1.1, "C1–H4": 1.1, "C1–O5": 1.43}, "bader_charge_e": -0.62, "bader_charges_e": {"C1": 0.48, "H2": 0.01, "H3": 0.01, "H4": 0.01, "O5": -1.13}, "work_function_eV": {"the_layer_alone": 3.6, "with_it": 3.48}, "wavenumbers_cm-1": "88 110 139 193 312 357 1000 1121 1138 1405 1428 1436 2888 2956 2979", "to_the_nearest_spectators_Å": ["O5–H(l) 2.49", "H4–H(l) 2.52", "H4–H(l) 2.53"], "structure_Å": "C1 0.00 0.00 2.50; H2 0.54 -0.69 3.17; H3 -0.71 0.60 3.10; H4 0.72 0.67 2.01; O5 -0.72 -0.76 1.53; Mo(s) 0.03 -1.92 -0.05; Mo(s) -1.99 -0.05 0.00; H(l) -2.51 -2.43 2.01; H(l) 3.11 0.65 1.20; H(l) 0.29 3.06 1.32"}, "run_times": ["a search for a fragment's layers with the learned potential PET-MAD (162 atoms): 6,556 s on 16 vCPUs (AMD EPYC).", "anneals by molecular dynamics, and relaxations with a learned potential, and not DFT (90 atoms): 117 s on one shared H100.", "relaxations with a learned potential, and not DFT, 2 runs (90 to 95 atoms): 1 to 2 s each on one shared H100.", "rev-vdW-DF2 relaxation of a slab in our DFT code, 10 runs (90 to 95 atoms): 80 to 536 s each on 16 vCPUs (AMD EPYC, Intel Xeon).", "rev-vdW-DF2 single point on a slab in our DFT code, with a search for lower electronic states, 4 runs (90 to 95 atoms): 73 to 850 s each on 16 vCPUs (AMD EPYC, Intel Xeon).", "a search for a fragment's poses with the learned potential PET-MAD (71 atoms): 129 s on 16 vCPUs (Intel Xeon).", "a search for a fragment's poses among spectators with the learned potential PET-MAD (95 atoms): 377 s on 16 vCPUs (Intel Xeon).", "r²SCAN+rVV10 single point on a slab in our DFT code, with a search for lower electronic states, 2 runs (90 to 95 atoms): 221 to 384 s each on 16 vCPUs (Intel Xeon).", "optB88-vdW single point on a slab in our DFT code, with a search for lower electronic states, 2 runs (90 to 95 atoms): 55 to 58 s each on 16 vCPUs (AMD EPYC).", "RPBE single point on a slab in our DFT code, with a search for lower electronic states, 2 runs (90 to 95 atoms): 47 to 66 s each on 16 vCPUs (AMD EPYC, Intel Xeon).", "rev-vdW-DF2 force constants of an adsorbate by finite differences in our DFT code (95 atoms): 1,826 s on 16 vCPUs (Intel Xeon)."]}